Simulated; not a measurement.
{"formula": "Mn7PtN2", "space_group": "P4/mmm", "property": "relaxed structure and formation energy", "method": {"name": "r²SCAN", "program": "dft", "known_error": "On magnetic metals in our tests, it missed measured formation enthalpies by 0.08 eV per atom and volumes by 2% on average. Its competing phases and elements may have used any of our builds. Put on one zero, their energies agreed within 0.13 meV per atom in nine of ten, but about one magnetic run in fifty ended in another state."}, "notes": ["A learned potential took the relaxation's first steps, and DFT finished it. No distortion of lower symmetry was looked for, except any that an order of spins or orbitals brings, so the crystal may be unstable against one.", "The values with spin–orbit coupling rest on a further run, with no atom moved and the spins started along c. All the others leave it out.", "The hull is built from a list of measured and predicted phases of these elements, in the same method. Most of those were relaxed by a learned potential and then loosely by DFT, which in a few left the potential's cell as it was.", "In our tests the cohesive energies of 22 transition metals missed by 0.4 eV per atom on average, and a compound carries its elements' errors in proportion.", "The states at the Fermi level are averaged over about 0.1 eV.", "A label such as Mn1 counts that element's sites, in the structure's order.", "The formation energy is relative to antiferromagnetic δ-Mn (lower in r²SCAN than its usual form), fcc Pt and N₂ molecules.", "Our list of phases has no other structure of this formula, so none was compared.", "r²SCAN can give a metal moments that are too large, or that the real one lacks, and can choose the wrong order.", "r²SCAN's large moments on Mn made several metals' volumes over 5% too large in our tests."], "caution": "Some of these results are doubtful; see the notes after them.", "structure": {"cell": {"a": 4.002, "c": 7.886}, "sites": [["Mn", "1a", 0, 0, 0], ["Mn", "1b", 0, 0, 0.5], ["Mn", "1c", 0.5, 0.5, 0], ["Mn", "4i", 0, 0.5, 0.2568], ["Pt", "1d", 0.5, 0.5, 0.5], ["N", "2g", 0, 0, 0.2505]], "relaxed_in": "r²SCAN", "before_relaxation": {"source": "a calculated one, made by putting other elements into a structure from the Materials Project or the Crystallography Open Database and relaxing it with the learned potential PET-OMat", "space_group": "P4/mmm", "cell": {"a": 3.833, "c": 7.732}, "sites": [["Mn", "1a", 0, 0, 0], ["Mn", "1b", 0, 0, 0.5], ["Mn", "1c", 0.5, 0.5, 0], ["Mn", "4i", 0, 0.5, 0.2304], ["Pt", "1d", 0.5, 0.5, 0.5], ["N", "2g", 0, 0, 0.2479]]}}, "values": {"formation_energy_eV_per_atom": -0.48, "energy_above_hull_meV_per_atom": 8, "cohesive_energy_eV_per_atom": 4.27, "band_gap_eV": 0.0, "states_at_fermi_level_per_eV_per_atom": 0.5, "unenhanced_sommerfeld_coefficient_mJ_per_K2_per_mol_of_atoms": 1.17, "density_g_per_cm3": 7.99, "volume_Å3_per_atom": 12.63, "magnetic_order": "antiferromagnetic", "kind_of_order_is_decided_in_this_method": false, "net_moment_μB_per_formula_unit": 0.0, "formation_energy_with_spin_orbit_eV_per_atom": -0.475, "band_gap_with_spin_orbit_eV": 0.0, "states_at_fermi_level_with_spin_orbit_per_eV_per_atom": 0.5, "dimensions_of_bonding": 3, "is_polar": false, "nearest_neighbours_Å": {"Mn–N": 1.97, "Mn–Mn": 2.77, "Mn–Pt": 2.77}, "neighbours": {"Mn1": "2 N at 1.98 Å (180° apart) and 12 Mn (4 at 2.83 and 8 at 2.85 Å)", "Mn2": "2 N at 1.97 Å (180° apart), 8 Mn at 2.77 Å and 4 Pt at 2.83 Å", "Mn3": "12 Mn (4 at 2.83 and 8 at 2.85 Å) [cuboctahedron]", "Mn4": "2 N at 2.00 Å (177° apart), 10 Mn (2 at 2.77, 4 at 2.83 and 4 at 2.85 Å) and 2 Pt at 2.77 Å", "Pt": "12 Mn (8 at 2.77 and 4 at 2.83 Å) [cuboctahedron]", "N": "6 Mn (1 at 1.97, 1 at 1.98 and 4 at 2.00 Å) [NMn₆ octahedron]"}, "lowest_mixture_of_other_formulas": [{"formula": "Mn3N2", "space_group": "I4/mmm", "share_of_atoms": 0.4, "formation_energy_eV_per_atom": -0.585, "structure_is_from": "the Materials Project"}, {"formula": "Mn3Pt", "space_group": "I4/mmm", "share_of_atoms": 0.4, "formation_energy_eV_per_atom": -0.479, "structure_is_by_analogy": true}, {"formula": "Mn4N", "space_group": "Pm-3m", "share_of_atoms": 0.2, "formation_energy_eV_per_atom": -0.31, "structure_is_from": "the Materials Project"}], "energy_above_that_mixture_meV_per_atom": 8}, "notes_on_the_results": {"notes": ["The magnetic order is undecided, since the lowest states are too close to rank with confidence.", "In its magnetic order, a distortion shifts atoms by up to 0.03 Å, which is averaged out in the structure that is given. Before that averaging, Mn2 has 2 N at 1.95 and 1.99 Å."]}, "run_times": {"relaxation_and_ground_state": ["The learned potential PET-OMat, first guess at the structure, which DFT may not use (10 atoms): 10 s on 4 vCPUs (AMD EPYC).", "r²SCAN single point, 35 runs (10 atoms, spin-polarised): from 9 s (72 k-points) to 36 s (720 k-points) on 4 vCPUs, summing to 10 min.", "r²SCAN single point, 13 runs (spin-polarised): from 11 s (20 atoms, 196 k-points, light settings) to 24 s (20 atoms, 324 k-points) on 16 vCPUs, summing to 3.6 min.", "r²SCAN relaxation, 9 runs (spin-polarised): from 11 s (10 atoms, 294 k-points, 5 steps) to 43 s (20 atoms, 324 k-points, 6 steps) on 16 vCPUs (AMD EPYC), summing to 3.1 min.", "r²SCAN single point with band energies (20 atoms, 324 k-points, bands at 103 k-points, spin-polarised): 39 s on 16 vCPUs (AMD EPYC).", "r²SCAN single point with density of states (20 atoms, 98 k-points, 784-point k-mesh for the density of states, spin-polarised): 32 s on 16 vCPUs (AMD EPYC).", "r²SCAN+SOC single point with density of states (20 atoms, 98 k-points, 784-point k-mesh for the density of states): 97 s on 16 vCPUs (AMD EPYC).", "Together these used 3.3 vCPU-hours."]}}